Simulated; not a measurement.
{"formula": "CaPd2GeSi", "space_group": "P4/nmm", "property": "plasma frequency and Fermi velocity", "method": {"name": "r²SCAN", "program": "Our DFT code and BoltzTraP2 26.3.1", "known_error": "In our tests on 28 metals, its plasma frequencies missed the measured ones by 13% in the median and were mostly too high, most of all in the magnets Fe and FeSn, at 1.7 and 2.6 times the measured."}, "notes": ["BoltzTraP2 interpolated the bands from 720 irreducible k-points. The sums over the Fermi surface are at 300 K, without spin–orbit coupling. The plasma frequency is Drude's, unscreened. All electrons are taken to have one mean free path λ, which isn't calculated. Correlations that make electrons heavier are left out."], "structure": {"origin_choice": 2, "cell": {"a": 4.214, "c": 10.194}, "sites": [["Ca", "2c", 0.25, 0.25, 0.2499], ["Pd", "2a", 0.75, 0.25, 0], ["Pd", "2c", 0.25, 0.25, 0.6434], ["Ge", "2b", 0.75, 0.25, 0.5], ["Si", "2c", 0.25, 0.25, 0.8777]], "relaxed_in": "r²SCAN", "starting_structure": "a calculated one from the Open Quantum Materials Database"}, "values": {"plasma_frequency_eV": 5.38, "rms_fermi_velocity_1e5_m_per_s": 6.81, "resistivity_times_mean_free_path_1e-16_ohm_m2": 11.9, "lowest_plasma_frequency_eV": 3.64, "highest_plasma_frequency_eV": 6.06, "resistivity_times_mean_free_path_along_best_axis_1e-16_ohm_m2": 9.08, "resistivity_times_mean_free_path_along_worst_axis_1e-16_ohm_m2": 31.0}, "ground_state": {"method": "r²SCAN", "program": "our DFT code", "energy_above_hull_meV_per_atom": 35, "magnetic_order": "none"}, "repeats": [{"of": "a sum over the Fermi surface", "report": ["Fermi surface at 300 K, on the structure that our DFT code relaxed, by BoltzTraP2 on VASP's bands in r²SCAN without spin–orbit coupling.", "The plasma frequency is 6.02 eV in the ab plane and 3.64 along c, with a root mean square of 5.35. The root-mean-square velocity is 6.76 × 10⁵ m/s. On its own k-mesh and at 300 K, this sum has 0.43 states per eV and atom at the Fermi level.", "With one mean free path for all electrons, the resistivity times that path is 9.11 × 10⁻¹⁶ Ω m² in the ab plane and 31.5 along c, with a harmonic mean of 11.9.", "Each run chooses its own uniform k-mesh, which here has 3,072 points, so part of any difference from another run may be the mesh's."], "run_times": {"this_calculation": ["BoltzTraP2, band interpolation and Boltzmann transport, 3 runs (10 atoms, 7 bands): from 9 s (288 irreducible k-points) to 11 s (126 irreducible k-points) on 4 vCPUs (AMD EPYC), summing to 30 s."]}}], "notes_on_the_results": {"notes": ["The plasma frequency is 6.06 eV in the ab plane and 3.64 along c, with a root mean square of 5.38. On their own k-mesh, these sums have 0.43 states per eV and atom at the Fermi level.", "The resistivity times λ is 9.08 × 10⁻¹⁶ Ω m² in the ab plane and 31.0 along c, with a harmonic mean of 11.9.", "The remaining notes are on the crystal's structure and ground state.", "The crystal lies 35 meV per atom above another structure of this formula, one built by analogy with a form of CePd₂GeSi, in space group I4mm."]}, "run_times": {"this_property": ["Our DFT code, r²SCAN single point with band energies (10 atoms, 256 k-points, bands at 50 k-points): 15 s on 4 vCPUs (AMD EPYC).", "Our DFT code, r²SCAN single point with band energies, 6 runs (10 atoms, 256 k-points): from 10 s (bands at 126 k-points) to 17 s (bands at 320 k-points) on 16 vCPUs, summing to 81 s.", "BoltzTraP2, band interpolation and Boltzmann transport, 4 runs (10 atoms, 7 bands): from 10 s (50 irreducible k-points) to 12 s (720 irreducible k-points) on 4 vCPUs (AMD EPYC), summing to 45 s.", "Together these used 26 vCPU-minutes."]}}